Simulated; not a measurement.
{"formula": "Ba3SiAs4", "space_group": "Pnma", "property": "refractive index and optical absorption", "method": {"name": "r²SCAN+rVV10 by independent particles, moved to HSE06's gap, without excitons, local fields, phonons or spin–orbit coupling", "program": "dft", "known_error": "In our tests on 54 crystals with direct gaps over 1.2 eV, it missed the refractive index measured below the gap by 3% on average, while Abbe numbers were about a quarter too high, and absorption near the edge was often only half the measured."}, "notes": ["Local fields, which are strong in a molecule or a molecular ion, would lower the index most along its bonds, and can halve the birefringence.", "The onsets share the error of HSE06's gap. In our tests on 150 semiconductors to which it gave 1 to 4 eV, HSE06 missed the measured gap by 0.3 eV on average, and was up to about 1 eV too narrow in ionic ones.", "Coordinates of k are in the reciprocal axes of the conventional cell.", "The remaining notes are on the crystal's structure and ground state.", "The gap in r²SCAN+rVV10 is typically 20 to 30% too narrow, by our tests."], "values": {"refractive_index_at_long_wavelengths": 3.35, "electronic_permittivity": 11.3, "refractive_index_at_589_nm": 4.2, "refractive_index_at_589_nm_by_polarisation": {"along a": 4.81, "along b": 3.95, "along c": 3.91}, "birefringence_at_long_wavelengths": 0.423, "birefringence_at_589_nm": 0.901, "abbe_number": null, "onset_of_direct_absorption_at_1_per_μm_eV": 1.74, "onset_above_band_gap_eV": 0.1, "onset_of_direct_absorption_at_10_per_μm_eV": 1.82, "direct_absorption_at_589_nm_per_μm": 38, "efficiency_of_an_ideal_solar_cell_0.5_μm_thick_by_direct_absorption_percent": 26.1}, "structure": {"cell": {"a": 8.595, "b": 10.958, "c": 10.051}, "sites": [["Ba", "4c", 0.1645, 0.25, 0.0892], ["Ba", "8d", 0.0301, 0.547, 0.3126], ["Si", "4c", 0.2722, 0.25, 0.5545], ["As", "4c", 0.051, 0.25, 0.4184], ["As", "4c", 0.2146, 0.25, 0.7771], ["As", "8d", 0.1335, 0.551, 0.9709]], "relaxed_in": "r²SCAN+rVV10", "starting_structure": "a calculated one from the Alexandria database"}, "ground_state": {"method": "r²SCAN+rVV10", "program": "dft", "energy_above_hull_meV_per_atom": 9, "magnetic_order": "none"}, "notes_on_the_results": {"notes": ["Every transition is moved up by 0.32 eV, which makes the least direct gap 1.74 eV, as in HSE06. The band gap in HSE06 is 1.64 eV, and without phonons nothing is absorbed between the two.", "The transition across r²SCAN+rVV10's least direct gap, at a point near k = (0.4, 0.11, 0), is weak: its Kane energy 2|p|²/m is 0.89 eV, as a mean over polarisations (0.06 along a, 2.2 along b and 0.41 along c). That is summed over the 2 transitions within about 0.03 eV of the lowest. The first transition at that point whose mean Kane energy is 1 eV or more lies 0.09 eV higher. But absorption is strong just above that gap, so the transition across the least direct gap doesn't describe the edge.", "The polarisations' onsets lie close together: their spread, from where one reaches 1 per μm to where all do, is 0.02 eV.", "Up to 9 eV, the mean ε₂, smoothed by 0.1 eV, has peaks of 14 at 2.1 eV and 14 at 2.7 eV.", "Light of 589 nm lies above the direct gap, so the index there is the real part of a complex one, which we haven't tested and which can change fast with the wavelength. The mean index doesn't rise from 656 nm to 486, where it is 4.96 and 3.90, so it has no Abbe number.", "Sunlight (AM1.5G) offers 24.4 mA/cm² above the band gap of 1.64 eV, of which a film 500 nm thick on a mirror, with no reflection at its front, absorbs 21.2 by direct transitions. With only the radiative loss of a perfect absorber with that gap, a film's efficiency would be 26.1%."]}, "run_times": {"this_property": ["HSE06 single point with band energies (32 atoms, 8 k-points, bands at 9 k-points): 57 s on 32 vCPUs (AMD EPYC).", "r²SCAN+rVV10 single point with independent-particle optics (32 atoms, 24 k-points, 414 bands, k·p interpolation between the k-points): 97 s on 16 vCPUs (AMD EPYC).", "r²SCAN+rVV10 single point with independent-particle optics (32 atoms, 24 k-points, 1 k-point for the optics, 110 empty bands): 50 s on 16 vCPUs (AMD EPYC).", "Together these used 70 vCPU-minutes."]}}